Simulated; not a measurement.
{"formula": "AgInTe2", "space_group": "I-42d", "property": "an insulator's gap by self-consistent GW, with excitons in the screening", "method": {"name": "QSGW with the vertex, starting from the crystal as relaxed in r²SCAN+rVV10", "program": "VASP 6.6.1; our DFT code", "as_run": ["QSGW with the vertex, by VASP on top of our DFT code's G₀W₀, on the structure that r²SCAN+rVV10 relaxed in our DFT code, without spin–orbit coupling or phonons. Starting from HSE06, the levels and orbitals are iterated in both G and the screening, first plainly and then with the attraction between electrons and holes in the screening."], "by_quantity": ["band gap, least direct gap: QSGW with the vertex"], "in_general": "Quasiparticle self-consistent GW, with a vertex that adds the attraction between electrons and holes to its screening, and so removes most of plain QSGW's excess. A like method missed measured gaps by 0.3 eV on average over 101 crystals (Großmann and colleagues, 2025). Spin–orbit coupling and phonons, which both narrow gaps, are left out. Our DFT code calculates the first step and VASP the further cycles. Our own scripts extrapolate the first step in plane waves and k-points, add the cycles' change, corrected for their coarse mesh, and interpolate onto denser bands."}, "notes": ["QSGW with the vertex, by VASP on top of our DFT code's G₀W₀, on the structure that r²SCAN+rVV10 relaxed in our DFT code, without spin–orbit coupling or phonons. Starting from HSE06, the levels and orbitals are iterated in both G and the screening, first plainly and then with the attraction between electrons and holes in the screening.", "The attraction between electrons and holes makes the electrons screen more strongly, and that is what narrows the gap.", "Spin–orbit coupling on In and Te can narrow the gap by tenths of an eV or more where their p or d states form a band edge, above all a degenerate one."], "caution": "Some of these results are doubtful; see the notes after them.", "structure": {"cell": {"a": 6.481, "c": 12.74}, "sites": [["Ag", "4a", 0, 0, 0], ["In", "4b", 0, 0, 0.5], ["Te", "8d", 0.2459, 0.25, 0.125]], "relaxed_in": "r²SCAN+rVV10", "starting_structure": "a measured one from the Crystallography Open Database"}, "values": {"band_gap_by_QSGW_with_the_vertex_in_eV": 1.21, "least_direct_gap_by_QSGW_with_the_vertex_in_eV": 1.21}, "notes_on_the_results": {"notes": ["Band gap by QSGW with the vertex: 1.21 eV, direct, at Γ.", "Between the two edge states HSE06 gives a gap of 0.99 eV, one step of GW from it gives 1.21, QSGW gives 1.34 and QSGW with the vertex gives 1.21."], "on_the_method": {"caveats": ["The vertex's step is from 8 k-points, with 36 filled bands and 34 empty ones. The numerical error is about ±0.17 eV, its largest part from the cycles' basis."], "uncertainty_of_the_calculation": {"band gap": "0.17 eV"}}}, "run_times": {"this_calculation": ["Our DFT code, G₀W₀@HSE06 quasiparticle energies with their ground state (8 atoms, 3×3×3 k-mesh, 672 bands, 100 eV screening cutoff): 4.9 min on 16 vCPUs (AMD EPYC).", "Our DFT code, G₀W₀@HSE06 quasiparticle energies with their ground state (8 atoms, 75 k-points, 672 bands, 100 eV screening cutoff): 15 min on 60 vCPUs (Intel Xeon).", "Our DFT code, G₀W₀@r²SCAN quasiparticle energies with their ground state, 3 runs (8 atoms, 4 k-points): from 48 s (672 bands, 100 eV screening cutoff) to 4.8 min (1,360 bands, 165 eV screening cutoff) on 4 vCPUs (AMD EPYC), summing to 7.2 min.", "Our DFT code, G₀W₀@r²SCAN quasiparticle energies with their ground state (8 atoms, 4 k-points, 2,619 bands, 260 eV screening cutoff): 7.0 min on 16 vCPUs (AMD EPYC).", "Our DFT code, r²SCAN+rVV10 single point with band energies (8 atoms, 5×5×5 k-mesh, bands at 15 k-points): 23 s on 4 vCPUs (AMD EPYC)."]}}